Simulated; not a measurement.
{"formula": "LaPdGe", "space_group": "P-6m2", "property": "optical response and colour of a metal", "method": {"name": "r²SCAN", "program": "dft", "known_error": "In our tests on 21 metals, its reflectance near 633 nm missed the measured one by 4 percentage points in the median, but by 19 to 28 in copper, TiN and AuAl₂, and in an earlier test by 38 in VN."}, "notes": ["The spectrum is that of independent particles, without local fields or spin–orbit coupling. The free electrons' damping isn't calculated, but taken as 0.1 eV. The transitions between bands are smeared by 0.1 eV, and their lifetimes, which would smooth peaks and dips, are left out.", "A reflectance is a flat surface's at normal incidence, and the colour is that of its mirror reflection in daylight. They and ε are means over polarisations. The film is free-standing and has that mean ε, and the sunlight is AM1.5G. The sphere is far smaller than the wavelength, and a value for a range is a mean over photon energy. The dip is the lowest clear local minimum from 390 to 750 nm, and its place is only rough.", "r²SCAN misplaces the f levels of La, so the transitions from or to them are unreliable.", "The lowest plasmon is taken as the first energy at which ε₁ rises through zero with an ε₂ under 2, or under 5 if that zero is sharp. The strongest peak of energy loss can lie far higher. Over 8 eV ε₁ often grazes zero, so the plasmon can be many eV wide, and another zero could have counted. Its energy hasn't been tested against measurement."], "caution": "The crystal's structure or ground state is in some doubt; see the notes after the results.", "values": {"unscreened_plasma_energy_of_free_electrons_eV": 2.67, "least_unscreened_plasma_energy_over_polarisations_eV": 1.61, "polarisation_of_plasmon_and_onset": "across c", "lowest_plasmon_eV": 13.36, "interband_onset_eV": null, "reflectance_percent": {"450 nm": 38, "550 nm": 36, "633 nm": 45, "650 nm": 48}, "permittivity_at_633_nm": {"ε1": -0.94, "ε2": 11}, "dip_in_reflectance": {"wavelength_nm": 530, "reflectance_percent": 36}, "interband_ε2": {"0.5 eV": 54, "0.75 eV": 23, "1 eV": 27, "1.25 eV": 27, "1.5 eV": 22, "2 eV": 10, "3 eV": 11, "5 eV": 7.9}, "plasmonic_quality_−ε1/ε2_at_633_nm": 0.09, "colour_CIELAB": {"L*": 68, "a*": 6, "b*": 1, "C*": 6}, "sunlight_absorbed_by_an_opaque_piece_percent": 49, "daylight_through_a_10_nm_film_percent": 42, "width_of_hyperbolic_range_eV": 0.0, "absorption_of_a_small_sphere_in_water_um2_per_um3": {"400 to 700 nm": 18, "700 to 1350 nm": 6.6}, "mean_interband_ε2_from_800_to_2500_nm": 28}, "structure": {"cell": {"a": 4.463, "c": 11.802}, "sites": [["La", "1a", 0, 0, 0], ["La", "2g", 0, 0, 0.3323], ["Pd", "1d", "1/3", "2/3", 0.5], ["Pd", "2i", "2/3", "1/3", 0.1753], ["Ge", "1f", "2/3", "1/3", 0.5], ["Ge", "2h", "1/3", "2/3", 0.1516]], "relaxed_in": "r²SCAN", "starting_structure": "a calculated one from the Alexandria database"}, "ground_state": {"method": "r²SCAN", "program": "dft", "energy_above_hull_meV_per_atom": 24, "magnetic_order": "none"}, "notes_on_the_results": {"notes": ["The free electrons' plasma energy is 2.67 eV (3.1 across c and 1.6 along c). The plasmon is given for light polarised across c, where the crystal conducts best. That polarisation's ε₁ first rises through zero at 1.02 eV, but with an ε₂ of 20 that is too damped to count as a plasmon. The lowest zero that is sharp, or has little loss, is the plasmon at 13.36 eV.", "Up to 8 eV, the mean ε₂ of the transitions between bands has local peaks of 29 at 1.1 eV and 13 at 3.4 eV. For light polarised across c, the ε₂ of the transitions between bands is already over 1 at 0.3 eV, the lowest energy that is looked at, so no onset is given. A clear window, in which it stays under 1 just above the plasmon, is looked for only where the plasmon lies under 5 eV.", "At 633 nm, depending on the polarisation, it reflects 44% across c and 49% along c, a contrast of 5 points.", "Between 0.5 and 5 eV, a small sphere of it in water absorbs with its most prominent peak at 2.12 eV, where its cross-section for each volume is 20 μm² per μm³ and ε is −1.2 + 9.7i for the polarisation that absorbs most. By 5 eV that cross-section has risen further, to 58. The sphere's plasmon needs ε₁ near −3.5 and a small ε₂.", "From 3.55 eV to 5.22 eV, ε₁ is negative for one polarisation and positive for another, and that is the widest of several such stretches. But to count as hyperbolic it has to be larger in size than ε₂ in both, and no such range is 0.05 eV wide. Within that stretch it comes nearest at 4.24 eV, where ε is 1.4 + 9.5i across c and −2.2 + 9.0i along c.", "The remaining notes are on the crystal's structure and ground state.", "The crystal lies 24 meV per atom above another structure of this formula, one built by analogy with a form of PrPdGe, in space group Pnma."]}, "run_times": {"this_property": ["r²SCAN single point with independent-particle optics (9 atoms, 400 k-points, 174 bands, k·p interpolation between the k-points): 2.5 min on 4 vCPUs (Intel Xeon)."]}}